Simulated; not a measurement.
{"formula": "MnIr", "space_group": "P4/mmm", "property": "Raman spectrum", "method": {"name": "harmonic modes at Γ, from force constants by displacements in r²SCAN", "program": "The DFT code, with our own scripts for the modes and their symmetries", "known_error": "In our tests on 8 metals, half of 23 measured Raman lines were met within 2.1%, but three were 13 to 15% off."}, "notes": ["Scattering by magnons is left out.", "The k-points can move a metal's low modes far: in our tests a denser mesh raised one by half in one metal, and made a large imaginary one real in another.", "The values leave out spin–orbit coupling.", "The remaining notes are on the crystal's structure and ground state.", "r²SCAN can give a metal moments that are too large, or that the real one lacks, and can choose the wrong order.", "r²SCAN's large moments on Mn made several metals' volumes over 5% too large in our tests."], "values": {"lines_allowed_by_symmetry": 0, "strongest_line_cm-1": null, "strongest_line_percent_of_area": null, "strongest_line_efficiency_1e-9_per_cm_per_sr": 0, "total_efficiency_1e-9_per_cm_per_sr": 0, "lines": [], "optical_modes_by_where_symmetry_allows_them": {"infrared": "A2u + Eu"}}, "structure": {"cell": {"a": 2.739, "c": 3.613}, "sites": [["Mn", "1a", 0, 0, 0], ["Ir", "1d", 0.5, 0.5, 0.5]], "relaxed_in": "r²SCAN", "starting_structure": "a measured one from the Crystallography Open Database"}, "ground_state": {"method": "r²SCAN", "program": "dft", "energy_above_hull_meV_per_atom": 0, "magnetic_order": "antiferromagnetic"}, "notes_on_the_results": {"notes": ["There is no first-order Raman line. Weaker scattering by pairs of phonons isn't calculated.", "A separate calculation of its harmonic spectrum, by frozen waves, found no imaginary mode at its own wavevectors."]}, "run_times": {"this_property": ["r²SCAN finite-difference Γ-point phonons with their ground state (4 atoms, 3,718 k-points, spin-polarised): 2.5 min on 16 vCPUs (AMD EPYC)."]}}